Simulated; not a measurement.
{"formula": "Na3SbS4", "space_group": "I-43m", "property": "Mössbauer parameters", "of": {"nucleus": "121Sb"}, "method": {"name": "r²SCAN", "program": "dft", "known_error": "In our tests its isomer shifts missed 16 measured ones by 0.5 mm/s on average, and its quadrupole couplings missed 83 measured ones of various elements, three of them Sb's, by 10% in the median."}, "notes": ["The parameters are for atoms at rest. Velocities are for the γ ray of 37.13 keV.", "The isomer shift is against InSb, from the density at the nucleus by a straight line that is fitted to the measured shifts of 16 sites. In our tests that line put InSb itself at +0.47 mm/s, and not at zero. How well it ranks similar crystals hasn't been tested.", "The values leave out spin–orbit coupling.", "The remaining notes are on the crystal's structure and ground state.", "The gap in r²SCAN is typically 20 to 30% too narrow, by our tests."], "values": {"sites": {"Sb": {"isomer_shift_mm_per_s": 2.68, "quadrupole_coupling_mm_per_s": 0}}}, "structure": {"cell": {"a": 7.177}, "sites": [["Na", "6b", 0, 0.5, 0.5], ["Sb", "2a", 0, 0, 0], ["S", "8c", 0.1887, 0.1887, 0.1887]], "relaxed_in": "r²SCAN", "starting_structure": "a calculated one from the Materials Project"}, "ground_state": {"method": "r²SCAN", "program": "dft", "energy_above_hull_meV_per_atom": 5, "magnetic_order": "none"}, "notes_on_the_results": {"notes": ["By Löwdin's projections, Sb's valence shell holds 1.34 s and 2.52 p electrons. These counts move charge from anions to cations, so they compare only between sites with like neighbours, and to about 0.03 electron. In a few test crystals an s electron was worth about −19 mm/s of shift, and a p electron +1.", "The remaining notes are on the crystal's structure and ground state.", "The crystal lies 5 meV per atom above another structure of this formula, a measured one (COD 4518779) in space group P-42_1c."]}, "run_times": {"this_property": ["r²SCAN single point with electric field gradients (8 atoms, 6×6×6 k-mesh): 5 s on 4 vCPUs (AMD EPYC).", "r²SCAN single point (8 atoms, 6×6×6 k-mesh): 6 s on 4 vCPUs (AMD EPYC).", "Together these used 44 vCPU-seconds."]}}